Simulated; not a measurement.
{"material": "amorphous Al₂O₃", "defect": "Na in place of Al", "method": "These results are calculated by density functional theory, in the hybrid HSE06 unless a key names another functional. The film is modelled by 6 periodic cells, with no surface, which were chosen from 8 for a low energy and a wide gap. First the learned potential PET-MAD-S 1.6 quenched them from the melt at about 60 K/ps, with springs to keep hot anions from pairing. r²SCAN then aged each by keeping whichever of over 100 local disturbances lowered it, and r²SCAN+rVV10 relaxed it to zero stress. Plain r²SCAN then relaxed its atoms once more. Each site is a random Al atom of a cell. The film only relaxes about the defect, and isn't melted or annealed with it, so an impurity that was there during growth may be bonded otherwise. Our plane-wave PAW DFT code relaxed each charge at fixed volume and spin, first in r²SCAN (500 eV) from distorted starts and from the neighbouring charges' structures, and then in HSE06 (450 eV) from the best of those, at the k-point (¼, ¼, ¼), with Γ too for the band edges. Spin–orbit coupling and zero-point motion are left out. Charged cells have Kumagai and Oba's correction, and vertical levels that of Gake et al., both in our own code, with the film's dielectric constants from perturbation theory in r²SCAN, at Γ in one to three of its cells.", "known_error": "In our tests, mostly on vacancies, H and main-group guests in oxides and nitrides, a site's thermodynamic level in HSE06 moved by 0.05 eV in VASP at the same structures (root mean square), by 0.2 in a cell four times as large, and by 0.2 with 60% more starts, which moved a mean of six sites by 0.1. Most hardly moved, and a few by 1 eV or more. Those starts moved HSE06's vertical levels by 0.4 eV, and formation energies in both HSE06 and r²SCAN by 0.2, apart from two sites in Si₃N₄. Where we compared them, HSE06's gaps of such cells lay from about 1.5 eV under measured ones (SiO₂ and AlN) to about 1 over (Nb₂O₅), so whether a level near an edge is in a real film's gap isn't settled.", "check_against_measurements": "In HSE06, eleven vertical levels in amorphous oxides were 0.9 eV from measured absorption, photoemission and detrapping energies (root mean square), which misses our bar of 0.6, though an absorption also has the attraction that these leave out. The error in a change was 1.2 eV, against 2.1 for predicting none. HSE06's thermodynamic levels in two silicate glasses failed against redox potentials in melts: under 80% of pairs were in order, and changes were worse than predicting none. A melt compensates each charge and these cells don't, and the errors follow the defect's charge, by about 1 eV for each unit.", "definitions": "A level is the Fermi level at which two relaxed charges are equal in energy, whatever barrier lies between them. A vertical level keeps the atoms of its first charge, and has no attraction between electron and hole. Each method's edges are its own highest filled and lowest empty levels of the same cell with nothing added. They can be tail states, and they and the film's own traps can lie on the miscoordinated atoms that a fast quench leaves. U is the level at which a charge gains an electron less that at which it loses one. It is given only at sites where every carrier is on or beside the defect, and the spin on the Na changes in both steps with no bond between anions made or broken, so its mean needn't be the difference of the mean levels. A carrier counts as spread if under about half of it lies in a sphere of 15 atoms' volume. So small a cell can't hold a shallow, hydrogen-like state. A state with no unpaired electron is spin-restricted. Each method has its own state of each charge, which is the lowest that it found, except that one with a spread carrier has to be 0.7 eV lower to count, and one with a carrier trapped elsewhere 0.5 eV. Charges that weren't tried can be lower, as the film itself can trap further carriers. A bond is any contact within 0.45 Å of the covalent radii's sum that no third atom bridges at over 80°. Formation energies have the Fermi level at the method's own valence edge, and exchange atoms with bcc Na and fcc Al. They leave out what the glass itself gained, where undoing the defect shows a gain. If the Na held all the change, its formal valence would be the charge plus 3. An atom's spin or share is that in its Voronoi cell.", "charges_tried": ["0", "−1", "−2"], "site": "4 of 6", "place_angstrom": [0.56, 6.94, 4.16], "bonds_of_the_Al_that_was_there_in_r2scan": "O at 1.76, O at 1.78, O at 1.79, O at 1.80 Å", "the_host_cells_atoms_by_number_of_bonds_in_r2scan": {"Al": {"4": 21, "5": 19, "6": 4}, "O": {"2": 3, "3": 55, "4": 8}}, "structure_before_relaxing_made_from_the_r2scan_host": {"lattice_angstrom": [[10.424, -0.027, -0.093], [-0.027, 10.313, 0.183], [-0.093, 0.183, 10.787]], "positions_angstrom": {"Al1": [9.85, 7.89, 7.23], "Al2": [8.38, 10.27, 3.46], "Al3": [8.18, 6.14, 5.24], "Al4": [0.93, 5.05, 7.98], "Al5": [5.69, 5.9, 3.45], "Al6": [1.79, 2.8, 6.66], "Al7": [2.08, 7.62, 9.2], "Al8": [0.08, 8.21, 1.06], "Al9": [9.79, 3.28, 1.02], "Al10": [8.71, 2.98, 4.95], "Al11": [10.12, 2.55, 9.22], "Al12": [8.47, 6.77, 2.45], "Al13": [10.08, 0.54, 0.66], "Al14": [3.24, 4.98, 10.33], "Al15": [7.33, 9.26, 1.21], "Al16": [2.07, 2.69, 1.3], "Al17": [3.7, 8.1, 3.71], "Al18": [0.57, 10.31, 8.27], "Al19": [4.55, 8.71, 7.82], "Al20": [1.11, 3.77, 4.0], "Al21": [7.0, 4.53, 1.14], "Al22": [7.27, 2.22, 7.83], "Al23": [3.09, 0.66, 7.78], "Al24": [1.94, 8.87, 6.0], "Al25": [5.42, 0.74, 9.89], "Al26": [2.8, 9.81, 0.2], "Al27": [8.32, 0.25, 6.35], "Al28": [4.83, 7.76, 10.85], "Al29": [5.78, 5.76, 9.36], "Al30": [1.36, 9.85, 2.83], "Al31": [8.49, 5.01, 8.98], "Al32": [4.83, 2.98, 2.82], "Al33": [5.96, 4.3, 5.68], "Al34": [7.58, 2.14, 2.01], "Al35": [8.29, 9.9, 9.42], "Al36": [4.92, 10.07, 2.38], "Al37": [0.58, 5.84, 0.12], "Al38": [6.44, 8.54, 5.09], "Al39": [7.16, 7.53, 7.83], "Al40": [3.32, 6.19, 6.44], "Al41": [2.79, 5.4, 2.52], "Al42": [4.75, 3.17, 8.2], "Al43": [2.83, 1.24, 3.98], "O44": [5.56, 4.17, 3.92], "O45": [1.97, 10.01, 4.57], "O46": [4.52, 1.31, 3.33], "O47": [7.72, 4.46, 5.35], "O48": [6.88, 5.97, 2.14], "O49": [10.33, 3.52, 5.09], "O50": [4.58, 10.24, 8.76], "O51": [5.96, 8.41, 6.79], "O52": [3.22, 9.2, 2.4], "O53": [8.24, 1.85, 3.64], "O54": [3.39, 2.39, 7.51], "O55": [9.81, 0.73, 9.14], "O56": [4.82, 5.53, 5.99], "O57": [9.09, 9.28, 0.43], "O58": [5.7, 8.5, 1.32], "O59": [8.51, 8.28, 8.72], "O60": [3.24, 8.37, 10.4], "O61": [0.69, 3.5, 2.28], "O62": [7.19, 5.14, 10.3], "O63": [3.4, 7.29, 7.88], "O64": [0.7, 7.7, 10.39], "O65": [2.95, 3.34, 10.73], "O66": [8.33, 1.98, 6.3], "O67": [3.35, 9.64, 6.79], "O68": [8.52, 3.22, 8.68], "O69": [0.81, 8.07, 2.81], "O70": [9.85, 5.92, 7.98], "O71": [3.28, 3.71, 2.51], "O72": [7.43, 0.41, 7.87], "O73": [9.67, 6.57, 1.18], "O74": [8.33, 7.39, 6.39], "O75": [7.07, 5.76, 8.03], "O76": [0.75, 3.31, 8.11], "O77": [4.43, 4.73, 8.86], "O78": [4.77, 5.8, 0.14], "O79": [2.07, 4.93, 6.65], "O80": [6.86, 10.19, 10.44], "O81": [9.73, 9.74, 6.96], "O82": [2.08, 0.24, 9.22], "O83": [9.32, 6.28, 3.92], "O84": [8.41, 3.87, 1.92], "O85": [2.13, 5.55, 0.95], "O86": [8.74, 1.76, 0.73], "O87": [8.11, 8.49, 2.66], "O88": [1.13, 9.77, 0.95], "O89": [5.97, 3.09, 6.9], "O90": [7.7, 9.79, 5.05], "O91": [1.84, 5.76, 9.33], "O92": [1.09, 8.53, 7.98], "O93": [2.3, 2.68, 4.87], "O94": [6.9, 0.36, 2.12], "O95": [0.58, 2.12, 0.19], "O96": [2.08, 1.26, 2.37], "O97": [9.89, 4.59, 10.34], "O98": [0.5, 7.74, 5.73], "O99": [5.18, 9.02, 3.98], "O100": [2.96, 7.53, 5.2], "O101": [1.43, 1.04, 6.93], "O102": [5.89, 2.27, 9.2], "O103": [5.72, 7.63, 9.23], "O104": [1.58, 5.5, 3.81], "O105": [10.02, 0.15, 2.51], "O106": [4.37, 0.39, 0.47], "O107": [6.69, 6.85, 4.54], "O108": [6.06, 3.04, 1.57], "O109": [4.11, 6.49, 2.99], "Na110": [0.56, 6.94, 4.16]}}, "gap_in_hse06_ev": 5.44, "gap_in_r2scan_ev": 4.34, "levels": [{"charges": "0/−1", "above_valence_edge_in_hse06_ev": 1.48, "below_conduction_edge_in_hse06_ev": 3.96, "above_valence_edge_in_r2scan_ev": 0.38, "notes_on_hse06": ["Here the spin changes on the atoms beside the Na, and hardly on the Na itself."]}, {"charges": "−1/−2", "above_valence_edge_in_hse06_ev": 1.13, "below_conduction_edge_in_hse06_ev": 4.31, "above_valence_edge_in_r2scan_ev": 0.47, "notes_on_hse06": ["Here the spin changes on the atoms beside the Na, and hardly on the Na itself."]}, {"charges": "0/−2", "above_valence_edge_in_hse06_ev": 1.3, "below_conduction_edge_in_hse06_ev": 4.14, "above_valence_edge_in_r2scan_ev": 0.43}], "vertical_levels": [{"from_charge": "−1", "to_charge": "−2", "above_valence_edge_in_hse06_ev": 3.94, "below_conduction_edge_in_hse06_ev": 1.49}], "states_in_hse06": [{"charge": "0", "unpaired_electrons": 0, "carriers": "on or beside the defect", "lowest_of_the_charges_tried_at_fermi_levels": "below 1.30 eV", "formation_energy_in_r2scan_ev": 7.9, "bonds_of_the_added_Na": "O at 2.10, O at 2.11, O at 2.20, O at 2.40, O at 2.45 Å", "new_bonds_between_anions": ["O92–O98 at 1.45 Å"], "other_minima": [{"uncorrected_energy_over_this_in_hse06_ev": 0.21, "unpaired_electrons": 2, "carriers": "some trapped elsewhere in the film"}], "unpaired_electrons_tried_in_either_method": [0, 2], "starts": {"HSE06": 4, "r²SCAN": 18}, "largest_force_ev_per_angstrom": 0.011, "relaxed_positions_of_atoms_that_moved_over_0.15_angstrom": {"Al1": [9.58, 7.79, 7.63], "Al6": [1.58, 2.67, 6.53], "Al12": [8.62, 6.79, 2.51], "Al17": [3.66, 8.07, 3.52], "Al24": [2.27, 9.12, 5.84], "Al43": [2.89, 1.3, 3.83], "O45": [2.02, 10.1, 4.45], "O49": [10.44, 3.3, 5.19], "O52": [3.26, 9.22, 2.25], "O54": [3.23, 2.4, 7.5], "O59": [8.31, 8.22, 8.86], "O67": [3.53, 9.8, 6.76], "O69": [0.83, 8.18, 2.69], "O71": [3.4, 3.64, 2.33], "O79": [1.91, 5.16, 6.63], "O81": [9.58, 9.65, 7.21], "O82": [2.04, 0.1, 9.16], "O92": [0.93, 8.34, 8.08], "O98": [0.98, 8.09, 6.65], "O101": [1.38, 0.89, 6.87], "O104": [1.88, 5.28, 3.89], "Na110": [0.74, 6.94, 4.5]}}, {"charge": "−1", "unpaired_electrons": 1, "carriers": "on or beside the defect", "formation_energy_in_r2scan_ev": 8.28, "correction_included_in_hse06_ev": 0.28, "bonds_of_the_added_Na": "O at 2.09, O at 2.09, O at 2.15, O at 2.21, O at 2.46 Å", "atoms_with_most_spin": [{"atom": "O98", "spin": 0.53, "from_the_added_atom_angstrom": 2.2, "bonds": "Al at 1.79, Al at 1.88, Na at 2.21 Å"}, {"atom": "O92", "spin": 0.42, "from_the_added_atom_angstrom": 4.2, "bonds": "Al at 1.81, Al at 1.87, Al at 1.87 Å"}], "other_minima": [{"uncorrected_energy_over_this_in_hse06_ev": -0.4, "unpaired_electrons": 1, "carriers": "some trapped elsewhere in the film"}, {"uncorrected_energy_over_this_in_hse06_ev": -0.17, "unpaired_electrons": 1, "carriers": "some trapped elsewhere in the film"}], "unpaired_electrons_tried_in_either_method": [1], "starts": {"HSE06": 5, "r²SCAN": 14}, "largest_force_ev_per_angstrom": 0.025, "relaxed_positions_of_atoms_that_moved_over_0.15_angstrom": {"Al1": [9.73, 7.9, 7.46], "Al6": [1.66, 2.76, 6.59], "Al17": [3.66, 8.07, 3.55], "Al24": [2.13, 8.98, 5.86], "O49": [10.42, 3.34, 5.17], "O52": [3.27, 9.2, 2.26], "O64": [0.78, 7.63, 10.51], "O69": [0.83, 8.17, 2.71], "O71": [3.42, 3.61, 2.35], "O81": [9.61, 9.76, 7.14], "O83": [9.21, 6.13, 3.97], "O92": [0.9, 8.53, 8.33], "O98": [0.74, 7.96, 6.34], "O104": [1.91, 5.24, 3.92], "Na110": [0.72, 6.88, 4.42]}}, {"charge": "−2", "unpaired_electrons": 0, "lowest_of_the_charges_tried_at_fermi_levels": "above 1.30 eV", "formation_energy_in_r2scan_ev": 8.76, "correction_included_in_hse06_ev": 0.84, "bonds_of_the_added_Na": "O at 2.09, O at 2.12, O at 2.25, O at 2.34, O at 2.40 Å", "other_minima": [{"uncorrected_energy_over_this_in_hse06_ev": 0.61, "unpaired_electrons": 0}], "unpaired_electrons_tried_in_either_method": [0], "starts": {"HSE06": 2, "r²SCAN": 10}, "largest_force_ev_per_angstrom": 0.006, "relaxed_positions_of_atoms_that_moved_over_0.15_angstrom": {"Al1": [9.83, 7.75, 7.56], "Al4": [0.91, 5.3, 7.77], "Al5": [5.55, 5.95, 3.57], "Al7": [2.1, 7.64, 9.39], "Al11": [10.12, 2.72, 9.25], "Al17": [3.35, 8.4, 3.76], "Al20": [1.16, 3.62, 4.01], "Al24": [2.22, 8.13, 6.78], "Al31": [8.39, 4.99, 9.09], "Al32": [4.86, 2.93, 2.67], "Al33": [5.93, 4.18, 5.52], "Al40": [2.99, 5.66, 5.44], "O44": [5.66, 4.07, 3.75], "O45": [2.25, 9.85, 4.33], "O52": [3.3, 9.26, 2.16], "O56": [4.7, 5.41, 5.49], "O63": [3.32, 7.43, 8.03], "O69": [0.93, 8.14, 2.68], "O70": [9.75, 5.96, 8.39], "O71": [3.36, 3.71, 2.33], "O74": [8.41, 7.28, 6.5], "O76": [0.68, 3.49, 8.09], "O79": [2.16, 4.65, 6.6], "O83": [9.17, 6.16, 3.91], "O85": [2.0, 5.45, 0.92], "O92": [1.08, 8.62, 8.25], "O93": [2.32, 2.52, 4.86], "O97": [9.8, 4.49, 10.42], "O98": [0.79, 6.89, 6.7], "O100": [2.84, 7.43, 5.22], "O104": [1.99, 5.21, 4.0], "Na110": [0.6, 7.03, 4.46]}}]}